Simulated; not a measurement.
{"material": "amorphous SiO₂/largely crystalline HfO₂ with an oxide layer of 50% Ce and 50% Po", "family": "dipole layers between amorphous silica and largely crystalline hafnia", "design": {"dopant": "Ce", "codopant": "Po", "share": 50}, "added_cations_1e14_per_cm2": {"Ce": 3.63, "Po": 3.63}, "method": "Learned potentials made this structure. NEP89 quenched the two films, and PET-MAD relaxed them, and then, with every mass set to 25 u, melted the middle of the stack at 5000 K, held it at 3200 K for 4.5 ps, cooled it to 1400 K in 9 ps and then to 100 K, and relaxed it. r²SCAN at 500 eV (PAW, Γ point, dipole correction) then relaxed it for up to 12 steps, towards 0.12 eV/Å. Atoms tagged 0 stayed where the potentials put them, and those tagged 2 moved as one body. The undoped stacks' and crystalline oxides' values were calculated beforehand in the DFT code, with the same PAW files. A threshold shift is the vacuum step of a blank, which is the same stack with a layer of HfO₂, less this stack's.", "check_against_measurements": "This method missed its check: for six elements, differences between mean shifts were 0.32 V off, where 0.25 was allowed and predicting no change gives 0.44. That supports a large change's direction, and not its size. The other quantities are unchecked. No measured shift was compared for Ce. No measured shift was compared for Po.", "limits": "There is no silicon channel, gate metal or fixed charge, and the layer was put at the interface by hand. The potentials have no explicit long-range electrostatics. PET-MAD's energies favour large dipoles more than r²SCAN's do, so it probably exaggerates differences between layers. The slab's free faces can set its gap. The melt's height is fixed by an assumed volume for each oxide, which the added thickness mostly repeats.", "note": "This is one small glass. Its step scatters from glass to glass by 0.6 to 1.2 V, depending on the layer, so only the mean of many is a prediction. A state's shares are as the DFT code divides it among the atoms, and another division would give other shares.", "zero_of_the_shifts": "The blank only adds HfO₂ to HfO₂, which should shift nothing, yet its vacuum step lies 0.26 ± 0.05 V from that of the stack with no layer, for an unknown cause. So the zero of these shifts is unsure by about that much, and those from the blank were mostly more negative than the measured ones.", "threshold_shift_of_all_cells_V": {"mean": -0.741, "standard_error": 0.06, "cells": 122, "mean_from_the_stack_with_no_layer": -0.474}, "r2SCAN": {"vacuum_step_hafnia_less_silica_eV": -1.126, "slab_gap_eV": 1.479, "highest_filled_state_shares": {"O": 0.9, "Si": 0.0, "Hf": 0.03, "Ce": 0.01, "Po": 0.05}, "lowest_empty_state_shares": {"O": 0.04, "Si": 0.0, "Hf": 0.0, "Ce": 0.96, "Po": 0.0}, "threshold_shift_V": -0.399, "largest_force_left_eV_per_angstrom": 0.506, "dopants": {"Ce": {"effective_coordination_number": 4.78, "oxygen_bond_angstrom": 2.223, "share_of_its_oxygens_on_Si": 0.2, "share_of_its_oxygens_on_Hf": 0.75}, "Po": {"effective_coordination_number": 4.51, "oxygen_bond_angstrom": 2.154, "share_of_its_oxygens_on_Si": 0.44, "share_of_its_oxygens_on_Hf": 0.5}}, "Si_O_Si_bridges": 40, "oxygens_on_one_Si": 16, "O_O_bonds": 0}, "structure_from_the_learned_potentials": {"cell_angstrom": [10.5, 10.5, 29.0], "elements": "O Si Si O O O Si O O O O Si O Si Si O Si Si O O O Si Si O O O O O O O O O Si O O O Si Si O O O Si O O O O Si O Si O Si O O O O Si O O Si Si O O Si Si O O Si O Si O O O Hf O O Hf O O Hf O O O Hf Hf Hf O O Hf O O Hf O O Hf O O O Hf O O O O O O Hf Hf O O O O O O O O O O O Hf Hf O O O O O O Hf Hf O O Hf O O Hf Hf Hf O O O O Hf O Hf Hf Hf Ce Po Po O O O O O Ce O O O O Ce Ce O O O O O O Po Po O", "tags": "110111100111101011111011101101111001010000000011000001100111110010010000122122112221122122111222111111122111211212221221112122122211222221111221111111111111111111111111", "positions_angstrom": [[1.629, 2.973, 9.666], [1.6, 8.085, 9.289], [0.545, 3.571, 8.657], [1.962, 1.144, 11.326], [9.898, 4.121, 9.812], [8.488, 1.855, 9.449], [4.085, 3.287, 13.055], [4.433, 6.752, 5.07], [5.133, 9.379, 5.566], [0.384, 7.434, 10.125], [4.852, 5.47, 9.315], [0.591, 4.08, 13.761], [6.765, 0.418, 15.346], [8.955, 9.348, 6.707], [5.474, 0.725, 12.079], [5.259, 4.156, 5.126], [4.23, 8.623, 13.258], [7.737, 0.591, 14.049], [0.784, 3.379, 15.232], [5.438, 0.831, 10.445], [1.573, 5.416, 13.628], [8.358, 6.497, 7.961], [1.035, 10.338, 11.169], [4.71, 4.626, 13.733], [4.384, 10.132, 12.614], [4.256, 7.725, 7.508], [8.568, 6.589, 9.547], [5.041, 7.532, 12.362], [6.817, 6.023, 7.884], [3.3, 3.49, 11.631], [7.08, 5.782, 15.29], [8.361, 2.078, 14.293], [5.882, 10.258, 9.284], [9.848, 2.943, 7.683], [9.446, 10.3, 7.921], [6.943, 0.331, 12.653], [4.066, 5.213, 5.504], [1.913, 2.74, 11.273], [5.896, 3.523, 7.537], [5.955, 1.586, 5.611], [10.474, 4.151, 5.394], [6.244, 3.152, 5.991], [1.408, 8.662, 7.744], [2.59, 8.597, 5.503], [10.284, 9.016, 5.782], [8.441, 7.936, 7.281], [8.479, 3.304, 10.145], [10.095, 0.055, 10.425], [6.064, 0.06, 6.225], [7.864, 3.404, 5.804], [1.165, 8.214, 6.211], [2.559, 4.74, 5.057], [1.379, 4.453, 7.56], [7.488, 10.035, 9.447], [0.66, 9.971, 12.703], [1.242, 4.994, 6.008], [0.971, 6.608, 6.04], [2.635, 6.81, 9.204], [10.448, 9.508, 14.069], [8.905, 0.308, 9.354], [5.317, 8.815, 9.757], [7.149, 4.114, 9.682], [9.262, 3.897, 6.469], [3.867, 6.323, 8.297], [1.969, 9.347, 10.262], [5.434, 0.229, 7.725], [4.122, 8.143, 5.91], [0.64, 9.849, 15.511], [6.134, 4.733, 8.598], [9.126, 5.378, 7.11], [7.634, 10.082, 6.068], [3.843, 5.244, 7.104], [2.773, 2.398, 16.024], [5.648, 7.66, 22.126], [5.647, 10.383, 21.933], [3.368, 5.428, 18.291], [9.148, 7.659, 22.125], [7.4, 5.173, 23.888], [0.038, 4.208, 17.129], [2.007, 8.36, 17.857], [9.15, 10.383, 21.934], [0.397, 2.732, 23.938], [9.148, 3.88, 23.515], [9.125, 5.37, 19.801], [7.002, 1.92, 16.823], [3.897, 5.174, 23.888], [9.146, 2.409, 22.125], [2.189, 2.089, 19.487], [3.897, 7.982, 23.94], [7.397, 2.732, 23.943], [9.13, 2.118, 19.427], [4.168, 6.468, 16.718], [10.281, 3.848, 19.187], [9.149, 9.129, 23.516], [0.398, 7.982, 23.939], [0.399, 10.424, 23.89], [8.802, 5.541, 17.745], [5.223, 5.083, 15.629], [3.545, 3.747, 19.536], [0.43, 1.673, 20.358], [7.517, 6.628, 20.272], [6.891, 9.067, 19.998], [1.472, 2.603, 17.607], [0.397, 5.174, 23.888], [2.148, 3.879, 23.514], [5.865, 7.391, 19.266], [3.87, 6.822, 19.969], [10.339, 5.888, 15.821], [7.398, 10.422, 23.89], [5.893, 2.309, 18.616], [3.844, 0.769, 16.367], [9.15, 5.133, 21.93], [6.142, 3.334, 15.865], [2.149, 10.382, 21.933], [5.648, 5.134, 21.932], [5.648, 2.409, 22.127], [7.526, 1.132, 20.347], [5.648, 3.88, 23.515], [7.397, 6.545, 22.414], [6.474, 0.118, 17.761], [3.928, 1.131, 20.288], [0.046, 6.608, 20.336], [2.148, 2.408, 22.125], [2.037, 0.305, 18.588], [3.898, 2.733, 23.941], [3.898, 1.293, 22.416], [5.723, 3.802, 19.898], [7.398, 7.981, 23.942], [2.147, 5.133, 21.932], [2.148, 9.129, 23.516], [5.604, 5.334, 18.726], [4.653, 9.157, 18.903], [0.397, 6.544, 22.414], [5.649, 9.13, 23.516], [0.396, 1.294, 22.415], [2.147, 7.66, 22.123], [3.898, 10.423, 23.891], [8.773, 2.644, 17.431], [0.523, 9.23, 19.954], [0.542, 9.753, 17.568], [2.711, 8.111, 13.491], [7.397, 1.294, 22.416], [3.897, 6.545, 22.414], [5.777, 0.33, 19.638], [5.069, 9.517, 16.528], [6.381, 7.339, 10.858], [8.446, 7.016, 16.36], [7.684, 5.677, 12.049], [5.287, 2.237, 12.684], [8.91, 9.971, 14.12], [0.831, 3.241, 12.383], [3.074, 2.588, 14.082], [2.584, 8.888, 19.8], [4.988, 8.607, 14.696], [9.526, 0.318, 18.513], [6.666, 7.692, 17.475], [1.511, 5.347, 17.763], [9.531, 6.695, 11.536], [9.009, 8.934, 19.915], [10.452, 7.836, 13.948], [3.735, 3.962, 16.688], [8.339, 2.965, 11.712], [7.74, 3.759, 20.031], [9.586, 4.706, 13.53], [8.027, 8.227, 11.658], [1.568, 6.965, 14.978], [7.673, 3.956, 13.363], [9.611, 8.303, 17.807]]}, "structure_after_r2SCAN": {"cell_angstrom": [10.5, 10.5, 29.0], "elements": "O Si Si O O O Si O O O O Si O Si Si O Si Si O O O Si Si O O O O O O O O O Si O O O Si Si O O O Si O O O O Si O Si O Si O O O O Si O O Si Si O O Si Si O O Si O Si O O O Hf O O Hf O O Hf O O O Hf Hf Hf O O Hf O O Hf O O Hf O O O Hf O O O O O O Hf Hf O O O O O O O O O O O Hf Hf O O O O O O Hf Hf O O Hf O O Hf Hf Hf O O O O Hf O Hf Hf Hf Ce Po Po O O O O O Ce O O O O Ce Ce O O O O O O Po Po O", "tags": "110111100111101011111011101101111001010000000011000001100111110010010000122122112221122122111222111111122111211212221221112122122211222221111221111111111111111111111111", "positions_angstrom": [[1.651, 2.894, 9.573], [1.636, 8.109, 9.273], [0.545, 3.571, 8.657], [1.995, 1.176, 11.363], [9.921, 4.14, 9.782], [8.475, 1.867, 9.416], [4.21, 3.286, 12.857], [4.433, 6.752, 5.07], [5.133, 9.379, 5.566], [0.41, 7.533, 10.15], [4.854, 5.473, 9.316], [0.711, 4.259, 13.569], [6.766, 0.258, 14.984], [8.955, 9.348, 6.707], [5.604, 0.71, 11.994], [5.259, 4.156, 5.126], [4.461, 8.55, 13.259], [7.859, 0.55, 13.822], [0.78, 3.389, 14.958], [5.402, 0.777, 10.38], [1.751, 5.524, 13.634], [8.358, 6.497, 7.961], [1.122, 10.356, 11.072], [4.888, 4.605, 13.528], [4.63, 10.08, 12.648], [4.256, 7.725, 7.508], [8.595, 6.61, 9.544], [4.703, 7.449, 12.076], [6.817, 6.023, 7.884], [3.464, 3.466, 11.41], [7.206, 5.604, 15.04], [8.333, 2.017, 14.368], [5.907, 10.218, 9.249], [9.848, 2.943, 7.683], [9.446, 10.3, 7.921], [7.156, 0.418, 12.368], [4.066, 5.213, 5.504], [2.022, 2.766, 11.163], [5.896, 3.523, 7.537], [5.955, 1.586, 5.611], [10.474, 4.151, 5.394], [6.244, 3.152, 5.991], [1.408, 8.662, 7.744], [2.59, 8.597, 5.503], [10.284, 9.016, 5.782], [8.441, 7.936, 7.281], [8.511, 3.311, 10.122], [10.154, 0.106, 10.388], [6.064, 0.06, 6.225], [7.864, 3.404, 5.804], [1.165, 8.214, 6.211], [2.559, 4.74, 5.057], [1.379, 4.453, 7.56], [7.515, 10.034, 9.45], [0.828, 9.742, 12.53], [1.242, 4.994, 6.008], [0.971, 6.608, 6.04], [2.631, 6.801, 9.203], [10.648, 9.617, 13.989], [8.92, 0.327, 9.347], [5.38, 8.748, 9.671], [7.168, 4.133, 9.68], [9.262, 3.897, 6.469], [3.867, 6.323, 8.297], [2.074, 9.417, 10.139], [5.434, 0.229, 7.725], [4.122, 8.143, 5.91], [0.768, 10.392, 15.271], [6.134, 4.733, 8.598], [9.126, 5.378, 7.11], [7.634, 10.082, 6.068], [3.843, 5.244, 7.104], [2.758, 2.296, 15.717], [5.667, 7.615, 21.721], [5.665, 10.338, 21.528], [3.37, 5.292, 17.978], [9.166, 7.614, 21.72], [7.418, 5.128, 23.482], [0.004, 4.145, 16.814], [1.939, 8.376, 17.3], [9.169, 10.338, 21.528], [0.416, 2.688, 23.532], [9.166, 3.835, 23.109], [9.153, 5.365, 19.439], [7.134, 1.813, 16.375], [3.915, 5.129, 23.483], [9.164, 2.364, 21.72], [2.217, 2.042, 19.181], [3.915, 7.937, 23.535], [7.416, 2.687, 23.538], [9.126, 2.136, 19.103], [4.051, 6.429, 16.354], [10.327, 3.845, 18.891], [9.168, 9.084, 23.111], [0.417, 7.936, 23.534], [0.417, 10.379, 23.485], [8.794, 5.585, 17.458], [5.296, 5.023, 15.462], [3.576, 3.685, 19.232], [0.429, 1.597, 19.967], [7.506, 6.586, 19.878], [6.891, 9.01, 19.576], [1.486, 2.584, 17.324], [0.415, 5.129, 23.483], [2.167, 3.834, 23.109], [5.869, 7.33, 18.864], [3.867, 6.74, 19.559], [10.332, 5.838, 15.593], [7.416, 10.377, 23.485], [5.956, 2.244, 18.253], [3.904, 0.727, 15.998], [9.168, 5.088, 21.525], [6.134, 3.233, 15.608], [2.167, 10.337, 21.528], [5.667, 5.089, 21.526], [5.667, 2.364, 21.722], [7.539, 1.074, 19.961], [5.667, 3.835, 23.11], [7.416, 6.5, 22.009], [6.493, 0.047, 17.361], [3.97, 1.1, 19.903], [0.082, 6.625, 19.922], [2.167, 2.363, 21.72], [2.11, 0.279, 18.235], [3.916, 2.688, 23.535], [3.916, 1.248, 22.011], [5.768, 3.729, 19.49], [7.417, 7.936, 23.536], [2.165, 5.088, 21.526], [2.167, 9.084, 23.11], [5.604, 5.233, 18.229], [4.638, 9.081, 18.517], [0.415, 6.499, 22.008], [5.667, 9.085, 23.111], [0.415, 1.248, 22.01], [2.166, 7.615, 21.718], [3.916, 10.378, 23.486], [8.819, 2.711, 17.112], [0.528, 9.237, 19.473], [0.53, 9.915, 17.231], [3.058, 8.357, 14.077], [7.415, 1.249, 22.011], [3.916, 6.5, 22.008], [5.789, 0.288, 19.221], [5.093, 9.425, 16.112], [6.288, 7.261, 10.838], [8.541, 7.026, 16.005], [7.577, 5.696, 12.024], [5.404, 2.214, 12.587], [9.082, 10.0, 13.857], [0.968, 3.451, 12.176], [3.121, 2.631, 13.821], [2.555, 8.778, 19.344], [5.653, 8.34, 14.365], [9.452, 0.36, 18.122], [6.649, 7.632, 17.093], [1.538, 5.371, 17.367], [9.486, 6.829, 11.525], [8.994, 8.93, 19.509], [10.651, 8.0, 14.264], [3.742, 3.874, 16.387], [8.434, 2.996, 11.684], [7.764, 3.737, 19.675], [9.695, 4.874, 13.267], [7.865, 8.217, 11.681], [1.751, 6.919, 15.232], [7.755, 4.056, 13.294], [9.611, 8.392, 17.321]]}, "run_times": ["melt and quench of 2 cells with the learned potential PET-MAD, 64 runs (168 atoms): 2,161 to 6,933 s each on 4 vCPUs (AMD EPYC, Intel Xeon).", "r²SCAN relaxation, 127 runs (168 atoms): 713 to 6,654 s each on 16 vCPUs (AMD EPYC, Intel Xeon).", "HSE06 single point, 4 runs (168 atoms): 959 to 1,657 s each on 16 vCPUs (AMD EPYC, Intel Xeon).", "r²SCAN relaxation, with no result as it passed its time limit: 21,604 s on 16 vCPUs (Intel Xeon)."]}